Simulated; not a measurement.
{"formula": "CsVOCl4", "space_group": "C2", "property": "electric field gradients and quadrupole couplings", "method": {"name": "r²SCAN+rVV10", "program": "dft", "known_error": "In our tests on 74 crystals, 83 quadrupole couplings of various elements lay typically 10% from the measured ones, and within 25% four times in five, though small ones can be far off."}, "notes": ["The gradients are for atoms at rest. Vzz is the tensor's principal value of largest size. A coupling is the size of eQVzz/h, for the isotope's tabulated quadrupole moment Q (Stone, IAEA, INDC(NDS)-0833, 2021). A site's number counts its element's sites in the structure's order.", "The remaining notes are on the crystal's structure and ground state.", "The gap of a halide in r²SCAN+rVV10 is typically 25 to 35% too narrow, by our tests."], "structure": {"cell": {"a": 10.985, "b": 5.092, "c": 6.947, "beta": 109.75}, "sites": [["Cs", "2a", 0, 0, 0], ["V", "2b", 0, 0.406, 0.5], ["O", "2b", 0, 0.0984, 0.5], ["Cl", "4c", 0.1478, 0.5106, 0.3545], ["Cl", "4c", 0.154, 0.5054, 0.8073]], "relaxed_in": "r²SCAN+rVV10", "starting_structure": "a calculated one from the Alexandria database"}, "values": {"sites": {"Cs": {"Vzz_1e21_V_per_m2": 2.68, "asymmetry": 0.25, "isotope": "133Cs", "quadrupole_coupling_size_MHz": 0.222, "highest_NQR_line_MHz": 0.047}, "V": {"Vzz_1e21_V_per_m2": 2.13, "asymmetry": 0.69, "isotope": "51V", "quadrupole_coupling_size_MHz": 2.67, "highest_NQR_line_MHz": 0.544}, "O": {"Vzz_1e21_V_per_m2": -1.42, "asymmetry": 0.64, "isotope": "17O", "quadrupole_coupling_size_MHz": 0.876, "highest_NQR_line_MHz": 0.246}, "Cl1": {"Vzz_1e21_V_per_m2": 12.8, "asymmetry": 0.08, "Vzz_axis": "towards a neighbouring V", "isotope": "35Cl", "quadrupole_coupling_size_MHz": 25.2, "highest_NQR_line_MHz": 12.6}, "Cl2": {"Vzz_1e21_V_per_m2": 13.7, "asymmetry": 0.09, "Vzz_axis": "towards a neighbouring V", "isotope": "35Cl", "quadrupole_coupling_size_MHz": 27.1, "highest_NQR_line_MHz": 13.6}}}, "ground_state": {"method": "r²SCAN+rVV10", "program": "dft", "energy_above_hull_meV_per_atom": 0, "magnetic_order": "none"}, "notes_on_the_results": {"notes": ["By Löwdin's projections, Cl1's p orbital along the axis of Vzz holds 1.65 electrons, and the two across it 1.84 each on average; Cl2's p orbital along the axis of Vzz holds 1.65 electrons, and the two across it 1.86 each on average. These counts move charge from anions to cations, so they compare only between sites with like neighbours, and to about 0.03 electron. In our tests such counts followed large changes of a gradient, but not always those of about 10%."]}, "run_times": {"this_property": ["r²SCAN+rVV10 single point with electric field gradients (7 atoms, 240 k-points): 36 s on 4 vCPUs (Intel Xeon).", "r²SCAN+rVV10 single point (7 atoms, 240 k-points): 42 s on 4 vCPUs (Intel Xeon).", "Together these used 5.2 vCPU-minutes."]}}